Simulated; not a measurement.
{"formula": "ZrRh3", "space_group": "Pm-3m", "property": "relaxed structure and ground state", "method": {"name": "BLYP", "program": "dft", "in_general": "The crystal is relaxed with density functional theory in a plane-wave PAW code, using BLYP, a GGA functional, with spin. DFT starts from a learned potential's guess (PET-MAD or PET-OMat) where that lies near the starting structure, and from the starting structure too where the guess goes far. A few collinear magnetic orders are tried wherever a moment survives, and the relaxation keeps the starting symmetry unless such an order lowers it. All this is at 0 K, for perfectly ordered crystals, without zero-point energy, spin–orbit coupling, a Hubbard U or long-range dispersion forces."}, "values": {"volume_Å3_per_atom": 16.24, "density_g_per_cm3": 10.23, "formation_energy_eV_per_atom": -0.724, "band_gap_eV": 0.0, "magnetic_order": "none"}, "structure": {"cell": {"a": 4.02}, "sites": [["Zr", "1a", 0, 0, 0], ["Rh", "3c", 0, 0.5, 0.5]], "relaxed_in": "BLYP", "starting_structure": "a measured one from the Crystallography Open Database", "before_relaxation": {"space_group": "Pm-3m", "cell": {"a": 3.92}, "sites": [["Zr", "1a", 0, 0, 0], ["Rh", "3c", 0, 0.5, 0.5]]}}, "measured": ["Measured at an unlisted temperature: a = 3.920 Å (Institute of Physics Conference Series 37, 85, 1978; COD 1539035). The relaxed volume is 7.8% larger."], "notes_on_the_results": {"notes": ["Relaxed ZrRh₃: space group Pm-3m, 4 atoms in the primitive cell, 16.24 Å³ per atom, 10.23 g/cm³", "Neighbours: Zr has 12 Rh at 2.84 Å [cuboctahedron]. Rh has 4 Zr at 2.84 Å and 8 Rh at 2.84 Å [cuboctahedron].", "Formation energy: −0.724 eV per atom, from hcp Zr (space group P6_3/mmc) and fcc Rh (space group Fm-3m).", "Magnetism: no moments. No lower state came from starting with parallel or opposed spins.", "Band gap (BLYP): none, so it is a metal. The density of states at the Fermi level, averaged over about 0.1 eV, is 0.98 per eV per atom."]}, "run_times": {"this_calculation": ["BLYP single point, 11 runs: from 1 s (4 atoms, 500 k-points, light settings) to 11 s (8 atoms, 216 k-points, spin-polarised, light settings) on 4 vCPUs (AMD EPYC), summing to 56 s.", "BLYP relaxation, 2 runs (4 atoms): 7 s (686 k-points, 6 steps) and 13 s (3,456 k-points, 4 steps) on 4 vCPUs (AMD EPYC).", "BLYP single point with band energies (4 atoms, 686 k-points, bands at 140 k-points): 3 s on 4 vCPUs (AMD EPYC).", "Together these used 5.3 vCPU-minutes."]}}